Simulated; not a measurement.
{"formula": "MgNiRh", "space_group": "Imma", "property": "plasma frequency and Fermi velocity", "method": {"name": "r²SCAN", "program": "The DFT code and BoltzTraP2 26.3.1", "known_error": "In our tests on 28 metals, its plasma frequencies missed the measured ones by 13% in the median and were mostly too high, most of all in the magnets Fe and FeSn, at 1.7 and 2.6 times the measured."}, "notes": ["BoltzTraP2 interpolated the bands from 428 irreducible k-points. The sums over the Fermi surface are at 300 K, without spin–orbit coupling. The plasma frequency is Drude's, unscreened. All electrons are taken to have one mean free path λ, which isn't calculated. Correlations that make electrons heavier are left out."], "structure": {"cell": {"a": 4.769, "b": 5.156, "c": 6.949}, "sites": [["Mg", "4e", 0, 0.25, 0.624], ["Ni", "4c", 0.25, 0.25, 0.25], ["Rh", "4a", 0, 0, 0]], "relaxed_in": "r²SCAN", "starting_structure": "a calculated one from the Alexandria database"}, "values": {"plasma_frequency_eV": 4.59, "rms_fermi_velocity_1e5_m_per_s": 4.19, "resistivity_times_mean_free_path_1e-16_ohm_m2": 10.7, "lowest_plasma_frequency_eV": 4.04, "highest_plasma_frequency_eV": 5.22, "resistivity_times_mean_free_path_along_best_axis_1e-16_ohm_m2": 9.29, "resistivity_times_mean_free_path_along_worst_axis_1e-16_ohm_m2": 12.1}, "ground_state": {"method": "r²SCAN", "program": "dft", "energy_above_hull_meV_per_atom": 62, "magnetic_order": "none"}, "notes_on_the_results": {"notes": ["The plasma frequency is 5.22 eV along b, 4.42 along c and 4.04 along a, with a root mean square of 4.59. On their own k-mesh, these sums have 0.65 states per eV and atom at the Fermi level.", "The resistivity times λ is 9.29 × 10⁻¹⁶ Ω m² along b, 11.1 along c and 12.1 along a, with a harmonic mean of 10.7."]}, "run_times": {"this_property": ["r²SCAN single point with band energies, 2 runs (6 atoms, 8×8×8 k-mesh): 17 s (bands at 171 k-points) and 21 s (bands at 320 k-points) on 4 vCPUs (AMD EPYC).", "r²SCAN single point with band energies (6 atoms, 8×8×8 k-mesh, bands at 428 k-points): 6 s on 16 vCPUs (AMD EPYC).", "BoltzTraP2, band interpolation and Boltzmann transport, 2 runs (6 atoms, 8 bands): 8 s (171 irreducible k-points) and 11 s (428 irreducible k-points) on 4 vCPUs (AMD EPYC).", "Together these used 5.4 vCPU-minutes."]}}